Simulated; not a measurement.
{"formula": "La2SeSF2", "space_group": "P4mm", "property": "refractive index and optical absorption", "method": {"name": "r²SCAN by independent particles, moved to HSE06's gap, without excitons, local fields, phonons or spin–orbit coupling", "program": "dft", "known_error": "In our tests on 54 crystals with direct gaps over 1.2 eV, it missed the refractive index measured below the gap by 3% on average, while Abbe numbers were about a quarter too high, and absorption near the edge was often only half the measured."}, "notes": ["r²SCAN misplaces the f levels of La, so the transitions from or to them are unreliable.", "The onsets share the error of HSE06's gap. In our tests on 150 semiconductors to which it gave 1 to 4 eV, HSE06 missed the measured gap by 0.3 eV on average, and was up to about 1 eV too narrow in ionic ones.", "The remaining notes are on the crystal's structure and ground state.", "The gap in r²SCAN is typically 20 to 30% too narrow, by our tests."], "caution": "Some of these results are doubtful; see the notes after them.", "structure": {"cell": {"a": 4.106, "c": 7.08}, "sites": [["La", "1a", 0, 0, 0], ["La", "1b", 0.5, 0.5, 0.4475], ["Se", "1a", 0, 0, 0.5746], ["S", "1b", 0.5, 0.5, 0.8783], ["F", "2c", 0.5, 0, 0.2232]], "relaxed_in": "r²SCAN", "starting_structure": "a calculated one from the Open Quantum Materials Database"}, "values": {"refractive_index_at_long_wavelengths": 2.36, "electronic_permittivity": 5.55, "refractive_index_at_589_nm": 2.49, "refractive_index_at_589_nm_by_polarisation": {"across c": 2.56, "along c": 2.35}, "birefringence_at_long_wavelengths": 0.152, "birefringence_at_589_nm": 0.205, "abbe_number": null, "onset_of_direct_absorption_at_1_per_μm_eV": 2.79, "onset_above_band_gap_eV": 0.61, "onset_of_direct_absorption_at_10_per_μm_eV": 3.87, "direct_absorption_at_589_nm_per_μm": 0, "efficiency_of_an_ideal_solar_cell_0.5_μm_thick_by_direct_absorption_percent": 8.3}, "ground_state": {"method": "r²SCAN", "program": "dft", "energy_above_hull_meV_per_atom": 14, "magnetic_order": "none"}, "notes_on_the_results": {"notes": ["Every transition is moved up by 0.40 eV, which makes the least direct gap 2.18 eV, as in HSE06. That is also its band gap.", "The transition across r²SCAN's least direct gap, at Γ, is weak: its Kane energy 2|p|²/m is 0.07 eV, as a mean over polarisations (0.10 across c and 0.00 along c). That is summed over the 3 transitions within about 0.03 eV of the lowest. The first transition at that point whose mean Kane energy is 1 eV or more lies 1.19 eV higher.", "Direct absorption that is under 1 per μm, but can still matter in a thick piece, begins at the least direct gap of 2.18 eV.", "Some polarisation reaches 1 per μm at 2.67 eV, and at 3.85 eV all of them do, a spread of 1.18 eV. By axis, it is first reached at 2.67 eV across c and 3.85 eV along c.", "Up to 9 eV, the mean ε₂, smoothed, has peaks of 6.1 at 5.2 eV and 10 at 6.6 eV.", "The mean index rises by 0.1176 from 656 to 486 nm, for an Abbe number of 12.7, which doesn't count, since the crystal absorbs at or near those wavelengths.", "Sunlight (AM1.5G) offers 11.0 mA/cm² above the band gap of 2.18 eV, of which a film 500 nm thick on a mirror, with no reflection at its front, absorbs 4.8. With only the radiative loss of a perfect absorber with that gap, a film's efficiency would be 8.3%.", "Spin–orbit coupling, which is left out, narrows the least direct gap by 0.13 eV, and may move the onsets by as much. The absorption at 589 nm could then be much stronger."]}, "run_times": {"this_property": ["HSE06 single point with band energies (6 atoms, 72 k-points, bands at 1 k-point): 14 s on 16 vCPUs (AMD EPYC).", "r²SCAN single point with independent-particle optics, 2 runs (6 atoms, 128 k-points): 7 s (1 k-point for the optics, 35 empty bands) and 82 s (48 empty bands) on 4 vCPUs (AMD EPYC).", "Together these used 9.7 vCPU-minutes."]}}